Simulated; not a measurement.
{"formula": "K2Th2PuTe6", "space_group": "C2/m", "property": "band gap", "method": {"name": "HSE06, without phonons or spin–orbit coupling", "program": "dft", "known_error": "We have no test on such magnets, and in our tests on four magnetic dioxides of actinides HSE06 missed the measured gap by 0.3 eV on average."}, "notes": ["HSE06 with spin–orbit coupling isn't set up here for magnets.", "Spin–orbit coupling, which is left out, splits a partly filled f shell, and may change this gap markedly.", "Coordinates of k are in the reciprocal axes of the conventional cell.", "The remaining notes are on the crystal's structure and ground state.", "A partly filled 5f shell has several states in r²SCAN, and a calculation can end in one that is up to 0.1 eV per atom above the lowest, with another gap and another ranking of the magnetic orders. In our tests, r²SCAN's volumes for metals with moments on plutonium ran from 6% too small to 10% too large.", "The ground state's moments on plutonium are the spins alone, without the orbital moments that spin–orbit coupling brings. The real moments on plutonium, and their order, may be quite different, and in many such metals they vanish.", "DFT can miss strong correlation in the 5f bands of plutonium, so the real states at the Fermi level may be quite different.", "r²SCAN+rVV10 can give a metal moments that are too large, or that the real one lacks, and can choose the wrong order."], "caution": "The crystal's structure or ground state is in some doubt; see the notes after the results.", "values": {"band_gap_eV": 0.42, "gap_type": "direct", "valence_top_at": "zone-boundary point k = (0, 1, 0)", "conduction_bottom_at": "zone-boundary point k = (0, 1, 0)", "least_direct_gap_eV": 0.42, "band_gap_with_spin_orbit_eV": null}, "structure": {"cell": {"a": 7.85, "b": 13.609, "c": 8.572, "beta": 107.51}, "sites": [["K", "4g", 0, 0.1643, 0], ["Th", "4h", 0, 0.3327, 0.5], ["Pu", "2c", 0, 0, 0.5], ["Te", "4i", 0.2705, 0, 0.2824], ["Te", "8j", 0.2424, 0.1684, 0.718]], "relaxed_in": "r²SCAN+rVV10", "starting_structure": "a calculated one from the Alexandria database"}, "ground_state": {"method": "r²SCAN+rVV10", "program": "dft", "energy_above_hull_meV_per_atom": 44, "band_gap_eV": 0.0, "band_gap_with_spin_orbit_eV": 0.0, "magnetic_order": "ferromagnetic", "kind_of_order_is_decided_in_this_method": false}, "notes_on_the_results": {"notes": ["Both edges belong to the majority spin.", "The remaining notes are on the crystal's structure and ground state.", "The magnetic order is undecided, since the lowest states are too close to rank with confidence."]}, "run_times": {"this_property": ["HSE06 single point with band energies, 3 runs (11 atoms, 36 k-points, spin-polarised): from 5.6 min (bands at 5 k-points) to 11 min (bands at 9 k-points) on 32 vCPUs (Intel Xeon), summing to 24 min.", "PBEsol+U single point, 2 runs (11 atoms, 8 k-points, spin-polarised): 27 to 39 s each on 4 vCPUs (Intel Xeon).", "PBEsol+U search for the lowest filling of the orbitals (11 atoms, 8 k-points, spin-polarised, light settings): 58 s on 4 vCPUs (Intel Xeon).", "Together these used 13 vCPU-hours."]}}